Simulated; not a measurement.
{"formula": "Ti3InN", "space_group": "Pm-3m", "property": "magnetic ground state among collinear orders", "method": {"name": "r²SCAN", "program": "dft", "known_error": "On metals with no moment on V to Ni or in an f shell in our tests, it told rightly whether a magnet has a net moment or is an antiferromagnet in 4 of 7, gave moments to 7 of 18 that have no magnetic order, and made weak magnets' moments several times too large."}, "notes": ["The moments are spins alone, and a site's is that within a sphere whose radius is about 0.4 of its atom's shortest bond.", "A real form can lie above another if it is made at high pressure or temperature. DFT can also misrank two forms, as r²SCAN puts rutile above anatase, and hcp Co above bcc."], "caution": "Some of these results are doubtful; see the notes after them.", "values": {"magnetic_order": "antiferromagnetic", "kind_of_order_is_decided_in_this_method": true, "net_moment_μB_per_formula_unit": 0.0, "site_moments_μB": {"Ti": [0.38, -0.38, 0.33, -0.33]}, "list_of_orders": [{"order": "spins opposed in all of the bridged Ti–Ti pairs at 4.19 Å (0.5 μB on only 1/3 of the Ti)", "energy_meV_per_magnetic_atom": -6.4}, {"order": "parallel spins on Ti (0.2 μB on only 1/3 of the Ti)", "energy_meV_per_magnetic_atom": -2.2}, {"order": "no moments", "energy_meV_per_magnetic_atom": -1.3}, {"order": "parallel spins", "energy_meV_per_magnetic_atom": 0}]}, "structure": {"cell": {"a": 4.194}, "sites": [["Ti", "3c", 0, 0.5, 0.5], ["In", "1a", 0, 0, 0], ["N", "1b", 0.5, 0.5, 0.5]], "relaxed_in": "r²SCAN", "starting_structure": "a calculated one from the Materials Project"}, "ground_state": {"method": "r²SCAN", "program": "dft", "energy_above_hull_meV_per_atom": 28}, "notes_on_the_results": {"notes": ["By their coarse meshes of k-points, the list's energies can be several meV off.", "The crystal lies 28 meV per atom above another structure of this formula, one from OQMD in space group Cmcm.", "Spins are opposed in 1/3 of the Ti–Ti pairs at 2.97 Å and in 1/3 at 4.19 Å. The spins form (100) layers 2.1 Å apart, two up and two down. The pairs that N bridges at over 140° are Ti–N–Ti at 4.19 Å (180°), 1/3 opposed. DFT often gives a metal weak moments that the real one lacks, so this one's may not be real.", "This is the lowest state found from six collinear starts. The list's distances and energies, per Ti, are from rougher runs with fewer k-points, on the structure to which parallel spins first relaxed. The order that ends lowest has 1/3 of Ti–Ti at 2.96 Å and 1/3 of bridged Ti–Ti at 4.19 Å opposed. With the two compared states relaxed and with the full k-points, this state lies 8.0 meV per Ti below parallel spins.", "Parallel spins gain 6.6 meV per Ti by a distortion that changes the crystal's symmetry, to which an opposed order led, and the comparison allows for that.", "In its magnetic order, a distortion strains the crystal by up to 2.8% and shifts atoms by up to 0.02 Å, which is averaged out in the structure that is given. Before that averaging, 2/3 of Ti has 2 N at 2.13 Å and 1/3 has 2 N at 2.04 Å."]}}